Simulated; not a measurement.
{"formula": "Ag2Au2Ga3", "space_group": "C2/m", "property": "optical response and colour of a metal", "method": {"name": "r²SCAN", "program": "dft", "known_error": "In our tests on 21 metals, its reflectance near 633 nm missed the measured one by 4 percentage points in the median, but by 19 to 28 in copper, TiN and AuAl₂, and in an earlier test by 38 in VN."}, "notes": ["The spectrum is that of independent particles, without local fields or spin–orbit coupling. The free electrons' damping isn't calculated, but taken as 0.1 eV. The transitions between bands are smeared by 0.1 eV, and their lifetimes, which would smooth peaks and dips, are left out.", "A reflectance is a flat surface's at normal incidence, and the colour is that of its mirror reflection in daylight. They and ε are means over polarisations. The film is free-standing and has that mean ε, and the sunlight is AM1.5G. The sphere is far smaller than the wavelength, and a value for a range is a mean over photon energy.", "r²SCAN puts the filled d bands of Ag and Au too high, so any transitions from them begin too low, in a true metal by some tenths of an eV.", "The lowest plasmon is taken as the first energy at which ε₁ rises through zero with an ε₂ under 2, or under 5 if that zero is sharp. The strongest peak of energy loss can lie far higher. Over 8 eV ε₁ often grazes zero, so the plasmon can be many eV wide, and another zero could have counted. Its energy hasn't been tested against measurement."], "values": {"unscreened_plasma_energy_of_free_electrons_eV": 5.74, "least_unscreened_plasma_energy_over_polarisations_eV": 4.31, "polarisation_of_plasmon_and_onset": "in the direction in which the crystal conducts best", "lowest_plasmon_eV": 11.77, "interband_onset_eV": null, "reflectance_percent": {"450 nm": 67, "550 nm": 69, "633 nm": 68, "650 nm": 69}, "permittivity_at_633_nm": {"ε1": -13, "ε2": 23}, "interband_ε2": {"0.5 eV": 69, "0.75 eV": 56, "1 eV": 51, "1.25 eV": 45, "1.5 eV": 34, "2 eV": 22, "3 eV": 12, "5 eV": 4.1}, "plasmonic_quality_−ε1/ε2_at_633_nm": 0.56, "colour_CIELAB": {"L*": 86, "a*": -1, "b*": 1, "C*": 1}, "sunlight_absorbed_by_an_opaque_piece_percent": 29, "daylight_through_a_10_nm_film_percent": 18, "width_of_hyperbolic_range_eV": 0.0, "absorption_of_a_small_sphere_in_water_um2_per_um3": {"400 to 700 nm": 13, "700 to 1350 nm": 3.2}, "mean_interband_ε2_from_800_to_2500_nm": 50}, "structure": {"cell": {"a": 9.536, "b": 4.169, "c": 6.907, "beta": 111.23}, "sites": [["Ag", "4i", 0.3129, 0, 0.1596], ["Au", "4i", 0.3775, 0, 0.7708], ["Ga", "2a", 0, 0, 0], ["Ga", "4i", 0.1227, 0, 0.4665]], "relaxed_in": "r²SCAN", "starting_structure": "a calculated one from the Alexandria database"}, "ground_state": {"method": "r²SCAN", "program": "dft", "energy_above_hull_meV_per_atom": 83, "magnetic_order": "none"}, "notes_on_the_results": {"notes": ["The free electrons' plasma energy is 5.74 eV (6.9 along b, 5.7 at 40° from c and 4.3 at 19° from a). The plasmon is given for light polarised in the direction in which the crystal conducts best. With the transitions between bands, the lowest plasmon lies at 11.77 eV, where that polarisation's ε₁ rises through zero and ε₂, with the free electrons' part, is 1.3.", "For light polarised in the direction in which the crystal conducts best, the ε₂ of the transitions between bands is already over 1 at 0.3 eV, the lowest energy that is looked at, so no onset is given. A clear window, in which it stays under 1 just above the plasmon, is looked for only where the plasmon lies under 5 eV.", "At 633 nm, by axis, ε is −20 + 25i at 35° from c, −16 + 18i along b and −3.1 + 25i at 13° from a. Depending on the polarisation, the reflectance runs from 60 to 74%, a contrast of 14 points.", "The absorption of a small sphere of it in water has no strong, clear peak between 0.5 and 5 eV, but rises to 128 μm² per μm³ by 5 eV. The sphere's plasmon needs ε₁ near −3.5 and a small ε₂."]}, "run_times": {"this_property": ["r²SCAN single point with independent-particle optics (7 atoms, 480 k-points, 240-point k-mesh for the optics, 97 bands, k·p interpolation between the k-points): 91 s on 4 vCPUs (AMD EPYC)."]}}